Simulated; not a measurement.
{"formula": "C14H10N2O9Zn", "space_group": "C2/c", "property": "relaxed structure and formation energy", "method": {"name": "r²SCAN+rVV10", "program": "dft", "known_error": "On molecular and organic crystals with hydrogen in our tests, none with a Hubbard U, it put 14 formation energies 0.1 eV per atom below their measured enthalpies, and made volumes 5% too small, on average. Its competing phases and elements may have used any of our builds. Put on one zero, their energies agreed within 0.13 meV per atom in nine of ten, but about one magnetic run in fifty ended in another state."}, "notes": ["The hull is built from a list of measured and predicted phases of these elements, in the same method. Most of those were relaxed by a learned potential and then loosely by DFT, which in a few left the potential's cell as it was.", "The formation energy leaves out zero-point energy, which matters with so much hydrogen.", "The cohesive energy is relative to free atoms, and not to free molecules.", "An organic compound can lie far above the hull and still keep, since its bonds change only over high barriers.", "The groups are judged by their atoms' distances, and leave out bonds to metals.", "A label such as H1 counts that element's sites, in the structure's order.", "The formation energy is relative to N₂ molecules, H₂ molecules, hcp Zn, graphite and O₂ molecules.", "Our list of phases has no other structure of this formula, so none was compared.", "In a crystal of molecules, the gap in r²SCAN+rVV10 was typically 35 to 45% narrower than by G₀W₀ in our tests."], "structure": {"cell": {"a": 17.948, "b": 6.897, "c": 12.433, "beta": 112.9}, "sites": [["N", "8f", 0.099, 0.1941, 0.3545], ["H", "8f", 0.0059, 0.2989, 0.6876], ["H", "8f", 0.0961, 0.3827, 0.0656], ["H", "8f", 0.1611, 0.0213, 0.6268], ["H", "8f", 0.16, 0.188, 0.2445], ["H", "8f", 0.2213, 0.4187, 0.9202], ["Zn", "4e", 0, 0.3423, 0.25], ["C", "8f", 0.0288, 0.2203, 0.4858], ["C", "8f", 0.0994, 0.1489, 0.4599], ["C", "8f", 0.1626, 0.049, 0.5423], ["C", "8f", 0.1615, 0.1427, 0.3286], ["C", "8f", 0.2027, 0.4992, 0.1257], ["C", "8f", 0.2275, 0.0419, 0.4071], ["C", "8f", 0.2277, -0.0065, 0.5157], ["O", "4e", 0, 0.6231, 0.25], ["O", "8f", 0.0275, 0.184, 0.5823], ["O", "8f", 0.0244, 0.317, 0.0967], ["O", "8f", 0.1427, 0.4133, 0.0409], ["O", "8f", 0.2021, 0.4573, 0.7204]], "relaxed_in": "r²SCAN+rVV10", "before_relaxation": {"source": "a measured one from the Crystallography Open Database", "space_group": "C2/c", "cell": {"a": 17.967, "b": 7.164, "c": 12.558, "beta": 110.96}, "sites": [["N", "8f", 0.0967, 0.1892, 0.3513], ["H", "8f", 0.0148, 0.3205, 0.7059], ["H", "8f", 0.111, 0.3794, 0.0673], ["H", "8f", 0.1557, 0.0558, 0.6128], ["H", "8f", 0.1625, 0.1605, 0.2543], ["H", "8f", 0.2317, 0.4569, 0.9268], ["Zn", "4e", 0, 0.3375, 0.25], ["C", "8f", 0.0226, 0.2256, 0.4811], ["C", "8f", 0.0972, 0.1617, 0.4588], ["C", "8f", 0.1582, 0.0746, 0.5409], ["C", "8f", 0.1607, 0.1344, 0.3259], ["C", "8f", 0.2067, 0.4829, 0.1284], ["C", "8f", 0.2244, 0.0386, 0.4067], ["C", "8f", 0.2252, 0.0128, 0.5172], ["O", "4e", 0, 0.6088, 0.25], ["O", "8f", 0.0219, 0.2022, 0.578], ["O", "8f", 0.0297, 0.312, 0.1028], ["O", "8f", 0.1468, 0.4072, 0.0442], ["O", "8f", 0.2063, 0.4758, 0.7227]]}}, "values": {"formation_energy_eV_per_atom": -0.582, "energy_above_hull_meV_per_atom": 180, "cohesive_energy_eV_per_atom": 5.25, "band_gap_eV": 3.14, "gap_is_direct": true, "least_direct_gap_eV": 3.14, "density_g_per_cm3": 1.95, "volume_Å3_per_atom": 9.85, "magnetic_order": "none", "covalent_groups_of_non_metals_per_formula_unit": {"C7H4NO4": 2, "H2O": 1}, "dimensions_of_bonding": 0, "is_polar": false, "nearest_neighbours_Å": {"H–O": 0.98, "H–C": 1.08, "C–O": 1.22, "N–C": 1.33, "C–C": 1.38, "Zn–O": 1.94}, "neighbours": {"N": "2 C at 1.33 and 1.35 Å (119° apart) and 1 Zn at 2.02 Å", "H1 and H2": "1 O at 0.98 to 1.02 Å, facing 1 O at 1.55 to 1.70 Å (O–H···O 172 to 174°)", "H3, H4 and H5": "1 C at 1.08 Å", "Zn": "3 O (1 at 1.94 and 2 at 2.12 Å) and 2 N at 2.02 Å [ZnO₃N₂ trigonal bipyramid]", "C1 and C5": "2 O at 1.22 to 1.32 Å (125 to 126° apart) and 1 C at 1.49 to 1.51 Å", "C2": "1 N at 1.35 Å and 2 C at 1.38 and 1.51 Å", "C3 and C7": "1 H at 1.08 Å and 2 C at 1.38 to 1.39 Å (C–C–C 119°)", "C4": "1 H at 1.08 Å, 1 N at 1.33 Å and 1 C at 1.39 Å (N–C–C 122°)", "C6": "3 C (2 at 1.39 and 1 at 1.49 Å)", "O1": "2 H at 0.98 Å (114° apart) and 1 Zn at 1.94 Å", "O2 and O5": "1 C at 1.22 to 1.24 Å", "O3": "1 C at 1.28 Å and 1 Zn at 2.12 Å (C–O–Zn 114°)", "O4": "1 H at 1.02 Å and 1 C at 1.32 Å"}, "lowest_mixture_of_other_formulas": [{"formula": "NH4HCO3", "space_group": "Pccn", "share_of_atoms": 0.556, "formation_energy_eV_per_atom": -0.965, "structure_is_from": "the Materials Project"}, {"formula": "C", "share_of_atoms": 0.306}, {"formula": "ZnCO3", "space_group": "R-3c", "share_of_atoms": 0.139, "formation_energy_eV_per_atom": -1.623, "structure_is_from": "the Materials Project"}], "energy_above_that_mixture_meV_per_atom": 180}, "measured": ["Measured at 298 K: a = 17.967 Å, b = 7.164 Å, c = 12.558 Å and β = 110.96° (Isaeva et al., Crystal Growth & Design, 2013; COD 4508478). The relaxed volume is 6.1% smaller. In the measured cell, the relaxed fractional coordinates put every atom but H within 0.20 Å of its measured place, and every H within 0.33 Å. A measured place of H is often rough, above all where it was found with X-rays, which hardly see H and put it too near the atom that it is bonded to."], "notes_on_the_results": {"notes": ["DFT reaches this structure both by itself and after a learned potential has taken the relaxation's first steps. No distortion of lower symmetry was looked for, except any that an order of spins or orbitals brings, so the crystal may be unstable against one.", "Its volume ends 6% smaller than in the measured structure from which it began. The calculation leaves out thermal and zero-point expansion.", "The strongest bonds, judged by their lengths, form separate ZnC₁₄O₉N₂H₁₀ groups, and the shortest contact between those is H–O at 1.55 Å. Between atoms other than H it is O–O at 2.56 Å.", "No moments survive from a start with parallel spins.", "The band gap is direct, at Γ. The valence bands are as high at a point near k = (0, 0.25, 0), to within 0.01 eV. Here k is in the reciprocal axes of the conventional cell."]}, "run_times": {"relaxation_and_ground_state": ["The learned potential PET-MAD, first guess at the structure, which DFT may not use (72 atoms): 44 s on 4 vCPUs (AMD EPYC).", "r²SCAN+rVV10 single point, 2 runs (72 atoms, spin-polarised): 16 s (15 k-points) and 26 s (16 k-points) on 16 vCPUs (Intel Xeon).", "r²SCAN+rVV10 relaxation, 5 runs (72 atoms): from 14 s (16 k-points, 2 steps) to 26 s (15 k-points, 13 steps) on 16 vCPUs, summing to 93 s.", "r²SCAN+rVV10 single point with band energies, 3 runs (72 atoms, 16 k-points): from 14 s (bands at 14 k-points) to 29 s (bands at 51 k-points) on 16 vCPUs (Intel Xeon), summing to 61 s.", "Together these used 55 vCPU-minutes."]}}